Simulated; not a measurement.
{"formula": "NaV2O5", "space_group": "Pmn2_1", "property": "effective masses", "method": {"name": "r²SCAN+U without spin–orbit coupling or phonons, as the bare bands' conductivity masses, averaged over each edge's carriers at 300 K", "program": "The DFT code and BoltzTraP2 26.3.1"}, "notes": ["A carrier's mass is the harmonic mean over directions.", "The distance to the next band is the least at one k-point, among the states within 0.1 eV of the edge.", "The moments are held in their order, which a real crystal may have lost at 300 K. Another order, even of nearly the same energy, can halve or double a heavy mass.", "Values are capped at 50 mₑ. A heavier mass is only rough, and the interpolation's noise can make it far too light.", "These masses can depend strongly on the U, and with the same U two codes differed by a quarter in one of our tests. Real carriers in such a crystal may hop as small polarons, which are left out.", "The remaining notes are on the crystal's structure and ground state.", "r²SCAN+U can choose the wrong magnetic order, or give one to a crystal that really has none.", "A U can give moments to a compound with one d electron that really has none, as it does the metal SrVO₃, and VO₂, whose ions really pair."], "caution": "Some of these results are doubtful; see the notes after them.", "structure": {"cell": {"a": 3.592, "b": 4.828, "c": 11.264}, "sites": [["Na", "2a", 0, 0.1389, 0], ["V", "2a", 0, 0.388, 0.3529], ["V", "2a", 0, 0.3943, 0.6556], ["O", "2a", 0, 0.0567, 0.372], ["O", "2a", 0, 0.0639, 0.6392], ["O", "2a", 0, 0.4834, 0.8268], ["O", "2a", 0, 0.4901, 0.1825], ["O", "2a", 0, 0.5211, 0.5087]], "relaxed_in": "r²SCAN+U (U = 1 eV on V)", "starting_structure": "a calculated one from the Materials Project"}, "values": {"electron_mass_mₑ": 35, "electron_masses_by_direction_mₑ": {"along c": 17, "along a": 44, "along b": "over 50"}, "electron_density_of_states_mass_mₑ": 20, "effective_density_of_conduction_states_at_300_K_per_cm3": 2.3e+21, "distance_to_the_next_conduction_band_of_its_spin_eV": 0.0, "hole_mass_mₑ": 7.5, "hole_masses_by_direction_mₑ": {"along a": 3.2, "along c": 12, "along b": "over 50"}, "hole_density_of_states_mass_mₑ": 11, "effective_density_of_valence_states_at_300_K_per_cm3": 9e+20, "distance_to_the_next_valence_band_of_its_spin_eV": 0.0}, "ground_state": {"method": "r²SCAN+U", "program": "dft", "energy_above_hull_meV_per_atom": 0, "magnetic_order": "antiferromagnetic"}, "notes_on_the_results": {"notes": ["Electrons: 16.6 mₑ along c, 44.0 along a and 390 along b, with a harmonic mean of 35.0. Their density-of-states mass, with all bands and valleys, is 20.5 mₑ. At the edge's own wavevector, the next band of its spin lies 0.07 eV higher. Among the states within 0.1 eV of the edge, that vertical distance falls to zero.", "Holes: 3.20 mₑ along a, 11.8 along c and 1600 along b, with a harmonic mean of 7.54. Their density-of-states mass, with all bands and valleys, is 10.9 mₑ. At the edge's own wavevector, the next band of its spin lies 0.09 eV lower. Among the states within 0.1 eV of the edge, that vertical distance falls to zero.", "The gap of these bands, 1.04 eV, is well under HSE06's, 2.11, but HSE06 can overstate the gaps of such compounds, so either may be the nearer.", "The magnetic cell is twice as large as the crystal's primitive cell. That folds the bands, so the next band can be the same one, brought from another wavevector."], "on_the_method": {"known_error": "We have no test on magnets or on bands as narrow as its electrons' and holes', whose masses depend strongly on the functional and the U, and whose real carriers often hop as small polarons."}}, "run_times": {"this_property": ["r²SCAN+U single point with band energies, 4 runs (32 atoms, 108 k-points, spin-polarised): from 66 s (bands at 52 k-points) to 5.3 min (bands at 320 k-points) on 16 vCPUs (AMD EPYC), summing to 12 min.", "BoltzTraP2, band interpolation and Boltzmann transport (32 atoms, 8 bands, 182 irreducible k-points): 3 s on 4 vCPUs (AMD EPYC).", "Together these used 3.3 vCPU-hours."]}}